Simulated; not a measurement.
{"formula": "KAl3(SO4)2(OH)6", "space_group": "R-3m", "property": "relaxed structure and ground state", "method": {"name": "PBE+D3", "program": "dft", "in_general": "The crystal is relaxed with density functional theory in a plane-wave PAW code, using PBE+D3, with spin. That is PBE, a GGA functional, with the D3(BJ) correction for dispersion forces. DFT starts from a learned potential's guess (PET-MAD or PET-OMat) where that lies near the starting structure, and from the starting structure too where the guess goes far. A few collinear magnetic orders are tried wherever a moment survives, and the relaxation keeps the starting symmetry unless such an order lowers it. All this is at 0 K, for perfectly ordered crystals, without zero-point energy, spin–orbit coupling or a Hubbard U."}, "values": {"volume_Å3_per_atom": 9.41, "density_g_per_cm3": 2.81, "formation_energy_eV_per_atom": -1.889, "band_gap_eV": 5.67, "least_direct_gap_eV": 6.14, "magnetic_order": "none"}, "structure": {"cell": {"a": 7.019, "c": 17.198}, "sites": [["K", "3a", 0, 0, 0], ["Al", "9d", 0.5, 0, 0.5], ["H", "18h", 0.136, 0.864, 0.5538], ["S", "6c", 0, 0, 0.3051], ["O", "6c", 0, 0, 0.3908], ["O", "18h", 0.1159, 0.8841, 0.7245], ["O", "18h", 0.1264, 0.8736, 0.1399]], "relaxed_in": "PBE+D3", "starting_structure": "a measured one from the Crystallography Open Database", "before_relaxation": {"space_group": "R-3m", "cell": {"a": 7.02, "c": 17.223}, "sites": [["K", "3a", 0, 0, 0], ["Al", "9d", 0.5, 0, 0.5], ["H", "18h", 0.1593, 0.8407, 0.5467], ["S", "6c", 0, 0, 0.3029], ["O", "6c", 0, 0, 0.3871], ["O", "18h", 0.1155, 0.8845, 0.7266], ["O", "18h", 0.1259, 0.8741, 0.1426]]}}, "measured": ["Measured at an unlisted temperature: a = 7.020 Å and c = 17.223 Å (Neues Jahrbuch für Mineralogie, Monatshefte, page 406, 1976; COD 9009284). The relaxed volume is 0.2% smaller. In the measured cell, the relaxed fractional coordinates put every atom but H within 0.07 Å of its measured place, and every H within 0.31 Å. A measured place of H is often rough, above all where it was found with X-rays, which hardly see H and put it too near the atom that it is bonded to."], "notes_on_the_results": {"notes": ["Relaxed KAl₃(SO₄)₂(OH)₆: space group R-3m, 26 atoms in the primitive cell, 9.41 Å³ per atom, 2.81 g/cm³", "Neighbours: K has 12 O (6 at 2.82 and 6 at 2.86 Å) [distorted KO₁₂ icosahedron]. Al has 6 O (4 at 1.89 and 2 at 1.97 Å) [AlO₆ octahedron]. H has 1 O at 0.98 Å, and faces 1 O at 1.91 Å (O–H···O 178°). S has 4 O (1 at 1.47 and 3 at 1.50 Å). O1 has 1 S at 1.47 Å. O2 has 1 S at 1.50 Å, 1 Al at 1.97 Å (S–O–Al 128°) and 1 K at 2.82 Å. O3 has 1 H at 0.98 Å, 2 Al at 1.89 Å (Al–O–Al 137°) and 1 K at 2.86 Å. The shortest Al–Al distance is 3.51 Å and K–Al 3.51 Å.", "DFT ends in this structure both from the starting structure and from a learned potential's guess.", "Formation energy: −1.889 eV per atom, from bcc K (space group Im-3m), fcc Al (space group Fm-3m), H₂ molecules, orthorhombic S₈ (space group Fddd) and O₂ molecules.", "Magnetism: no moments survive from a start with parallel spins.", "Band gap (PBE+D3): 5.67 eV, indirect, from the zone-boundary point k = (0.5, 0, 0.5) to Γ. The least direct gap is 6.14 eV, at Γ. Here k is in the reciprocal axes of the conventional cell."]}, "run_times": {"this_calculation": ["PBE+D3 single point, 3 runs (26 atoms): from 10 s (196 k-points) to 15 s (50 k-points, spin-polarised) on 4 vCPUs (AMD EPYC), summing to 40 s.", "PBE+D3 relaxation, 2 runs (26 atoms): 18 s (3×3×3 k-mesh, 9 steps) and 20 s (50 k-points, 7 steps) on 4 vCPUs (AMD EPYC).", "PBE+D3 single point with band energies, 2 runs (26 atoms, 50 k-points): 5 s (bands at 8 k-points) and 8 s (bands at 33 k-points) on 4 vCPUs (AMD EPYC).", "s-dftd3, D3 dispersion energies at several volumes (26 atoms): 2 s on 4 vCPUs (Intel Xeon).", "Together these used 6.2 vCPU-minutes."]}}